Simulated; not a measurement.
{"formula": "Y2Ti2GeSi", "space_group": "P4mm", "property": "magnetic moments under pressure", "method": {"name": "r²SCAN, from cells of slightly less and more volume with the shape and atoms relaxed, at 0 K", "program": "dft", "known_error": "In our tests of r²SCAN on three strongly magnetic metals, the net moment's fall with pressure was within 12% of the measured one in two of them, but three times too small in YFe₂, and in 29 crystals whose d ln m/d ln V was 1 or more, another meta-GGA found no magnetic order in half, and typically differed by a factor of two in the rest."}, "notes": ["The remaining notes are on the crystal's structure and ground state.", "r²SCAN can give a metal moments that are too large, or that the real one lacks, and can choose the wrong order."], "structure": {"cell": {"a": 4.032, "c": 7.707}, "sites": [["Y", "1a", 0, 0, 0], ["Y", "1b", 0.5, 0.5, 0.3033], ["Ti", "2c", 0.5, 0, 0.6555], ["Ge", "1a", 0, 0, 0.4133], ["Si", "1b", 0.5, 0.5, 0.8893]], "relaxed_in": "r²SCAN", "starting_structure": "a calculated one from the Open Quantum Materials Database"}, "values": {"log_moment_slope_with_log_volume": 0.48, "hydrostatic_bulk_modulus_GPa": 92.5}, "ground_state": {"method": "r²SCAN", "program": "dft", "energy_above_hull_meV_per_atom": 0, "magnetic_order": "antiferromagnetic"}, "notes_on_the_results": {"notes": ["With 2% less and more volume (steps of 0.02 in ln V), and the shape and atoms relaxed, in the same magnetic order, the pressure changes by +1.93 and −1.77 GPa, which is a bulk modulus of 92.5 GPa. Each 1% of volume changes a by 0.32% and c by 0.35%.", "The integral of the spin density's size, which is 0.51 μB per atom, changes by −0.96% when squeezed and by +0.96% when stretched, so d ln m/d ln V is 0.48."]}, "run_times": {"this_property": ["r²SCAN relaxation in a fixed cell, 5 runs (12 atoms, 392 k-points, spin-polarised): from 23 s (1 step) to 39 s (4 steps) on 16 vCPUs (AMD EPYC), summing to 2.9 min."]}}